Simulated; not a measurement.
{"formula": "HfNiPdZn", "space_group": "I-4m2", "property": "orbital make-up of the electronic states", "method": {"name": "r²SCAN, with Löwdin's projections of the states", "program": "our DFT code", "known_error": "In our tests on 61 crystals, our DFT code and VASP agreed within 0.05 eV on a centre and 1 point on a share nine times in ten, but another choice of orbitals often changes a share by 10 to 60% of itself, and typically moves a centre by 0.1 eV, or by 0.3 for an early metal's d and 0.7 for a metal's p."}, "notes": ["Our DFT code projects the states on free atoms' orbitals, made orthogonal by Löwdin's method, and our own script averages over energy, so counts and shares are approximate.", "A shell's centre is the mean energy of the middle 80% of its filled states, over all its element's atoms, and its marks are the means around their 10% and 90% points. Its count includes its share of the bonds, so a formally empty shell has one too.", "In our tests against measurement (in arXiv:1505.05245 and arXiv:2007.11150), r²SCAN put the d states of Zn and Cd 1.6 to 3.2 eV too high.", "Energies are from the Fermi level, and states are counted down to −12 eV, or −17 for Hf 5d and Zn 3d. A shell may have gaps between its marks, so its centre is a mean and needn't be a level. Weight in a distant band can pull a mark far out, and the centre too.", "Densities of states are of both spins, and are converged to about 5%, except beside narrow peaks and in dips. Those at the Fermi level are averaged over about 0.1 eV, so beside a steep edge they take in its tail.", "The rest of the states lies in shells that aren't named, such as most elements' outer s, or in no orbital, as between the atoms. Most metals' empty p shells aren't projected on, so their neighbours' counts and shares take in part of that weight.", "These states are calculated without spin–orbit coupling, which would split Hf 5d."], "values": {"filled_shells": {"Hf 5d": {"electrons_per_atom": 3.3, "centre_eV": -3.07, "lower_mark_eV": -6.3, "upper_mark_eV": -0.7}, "Ni 3d": {"electrons_per_atom": 8.9, "centre_eV": -2.24, "lower_mark_eV": -3.6, "upper_mark_eV": -1.6}, "Pd 4d": {"electrons_per_atom": 9.2, "centre_eV": -4.31, "lower_mark_eV": -5.6, "upper_mark_eV": -2.6}, "Zn 3d": {"electrons_per_atom": 9.9, "centre_eV": -7.76, "lower_mark_eV": -7.9, "upper_mark_eV": -7.3}}, "states_at_the_fermi_level_per_eV_per_atom": 0.34, "mean_states_per_eV_per_atom_in_ranges_from_the_fermi_level": {"−1.5 to 0 eV": 0.39, "−0.3 to 0 eV": 0.21, "0 to 0.3 eV": 0.78, "0 to 1.5 eV": 0.53}, "shares_at_the_fermi_level_percent": {"Ni 3d": 32, "Hf 5d": 21, "Pd 4d": 14, "the rest": 33}, "states_at_the_fermi_level_per_eV_per_atom_of_its_element": {"Hf 5d": 0.29, "Ni 3d": 0.44, "Pd 4d": 0.19, "Zn 3d": 0.004}}, "structure": {"cell": {"a": 3.974, "c": 7.455}, "sites": [["Hf", "2a", 0, 0, 0], ["Ni", "2c", 0, 0.5, 0.25], ["Pd", "2d", 0, 0.5, 0.75], ["Zn", "2b", 0, 0, 0.5]], "relaxed_in": "r²SCAN", "starting_structure": "a calculated one from the Alexandria database"}, "ground_state": {"method": "r²SCAN", "program": "our DFT code", "energy_above_hull_meV_per_atom": 56, "magnetic_order": "none"}, "notes_on_the_results": {"notes": ["Within 1.5 eV of the Fermi level the density of states, per eV and atom and averaged over about 0.1 eV, is highest (0.89) at +0.40 eV. It stays above half of that from +0.03 to +0.68 eV. Within 1.5 eV of the Fermi level it is lowest (0.18) at −0.15 eV."]}, "run_times": {"this_property": ["Our DFT code, r²SCAN single point with density of states (4 atoms, 10×10×10 k-mesh, 19×19×19 k-mesh for the density of states): 69 s on 4 vCPUs (Intel Xeon)."]}}